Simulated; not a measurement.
{"formula": "C10H10F2S2", "space_group": "P-1", "property": "relaxed structure and formation energy", "method": {"name": "r²SCAN+rVV10", "program": "dft", "known_error": "On molecular and organic crystals with hydrogen in our tests, none with a Hubbard U, it put 14 formation energies 0.1 eV per atom below their measured enthalpies, and made volumes 5% too small, on average. Its competing phases and elements may have used any of our builds. Put on one zero, their energies agreed within 0.13 meV per atom in nine of ten, but about one magnetic run in fifty ended in another state."}, "notes": ["The hull is built from a list of measured and predicted phases of these elements, in the same method. Most of those were relaxed by a learned potential and then loosely by DFT, which in a few left the potential's cell as it was.", "The formation energy leaves out zero-point energy, which matters with so much hydrogen.", "The cohesive energy is relative to free atoms, and not to free molecules.", "An organic compound can lie far above the hull and still keep, since its bonds change only over high barriers.", "The groups are judged by their atoms' distances, and leave out bonds to metals.", "A label such as C1 counts that element's sites, in the structure's order.", "The formation energy is relative to graphite, H₂ molecules, orthorhombic S₈ and F₂ molecules.", "Our list of phases has no other structure of this formula, so none was compared.", "In a crystal of molecules, the gap in r²SCAN+rVV10 was typically 35 to 45% narrower than by G₀W₀ in our tests."], "values": {"formation_energy_eV_per_atom": -0.209, "energy_above_hull_meV_per_atom": 178, "cohesive_energy_eV_per_atom": 4.73, "band_gap_eV": 3.34, "gap_is_direct": true, "least_direct_gap_eV": 3.34, "density_g_per_cm3": 1.61, "volume_Å3_per_atom": 10.0, "magnetic_order": "none", "covalent_groups_of_non_metals_per_formula_unit": {"C10H10F2S2": 1}, "dimensions_of_bonding": 0, "is_polar": false, "nearest_neighbours_Å": {"C–H": 1.08, "C–F": 1.34, "C–C": 1.38, "C–S": 1.81}, "neighbours": {"C1": "3 C (1 at 1.39, 1 at 1.40 and 1 at 1.49 Å)", "C2": "1 H at 1.09 Å, 1 C at 1.49 Å and 2 S at 1.82 and 1.83 Å", "C3 and C8": "2 H at 1.09 to 1.10 Å (108° apart), 1 C at 1.52 Å and 1 S at 1.81 to 1.82 Å (C–C–S 114°)", "C4, C5 and C10": "1 H at 1.08 Å and 2 C at 1.38 to 1.39 Å (C–C–C 118 to 121°)", "C6 and C7": "1 F at 1.34 to 1.35 Å and 2 C at 1.38 to 1.40 Å", "C9": "2 H at 1.09 and 1.10 Å (107° apart) and 2 C at 1.52 Å (C–C–C 114°)", "H1, H2, H3, H4, H5, H6, H7, H8, H9 and H10": "1 C at 1.08 to 1.10 Å", "S1 and S2": "2 C at 1.81 to 1.83 Å (97 to 98° apart)", "F1 and F2": "1 C at 1.34 to 1.35 Å"}, "lowest_mixture_of_other_formulas": [{"formula": "CH4", "space_group": "I-43m", "share_of_atoms": 0.417, "formation_energy_eV_per_atom": -0.258, "structure_is_from": "the Materials Project"}, {"formula": "C", "share_of_atoms": 0.333}, {"formula": "HF", "space_group": "Cmc2_1", "share_of_atoms": 0.167, "formation_energy_eV_per_atom": -1.678, "structure_is_from": "our own calculations"}, {"formula": "S", "share_of_atoms": 0.083}], "energy_above_that_mixture_meV_per_atom": 178}, "measured": ["Measured at 296 K: a = 5.294 Å, b = 7.718 Å, c = 13.274 Å, α = 83.57°, β = 84.65° and γ = 74.94° (Adamson et al., Acta Crystallographica C, 1995; COD 2003342). The relaxed volume is 7.5% smaller. In the measured cell, the relaxed fractional coordinates put every atom but H within 0.19 Å of its measured place, and every H within 0.34 Å. A measured place of H is often rough, above all where it was found with X-rays, which hardly see H and put it too near the atom that it is bonded to.", "Measured: volume 10.82 Å³/atom (296 K, diffraction)."], "structure": {"cell": {"a": 5.18, "b": 7.567, "c": 12.797, "alpha": 83.03, "beta": 84.33, "gamma": 75.15}, "sites": [["C", "2i", 0.0286, 0.4367, 0.2063], ["C", "2i", 0.0157, 0.4229, 0.7168], ["C", "2i", 0.0219, 0.0779, 0.6712], ["C", "2i", 0.1325, 0.1702, 0.0617], ["C", "2i", 0.1041, 0.6923, 0.9403], ["C", "2i", 0.1504, 0.5636, 0.8681], ["C", "2i", 0.2617, 0.2949, 0.204], ["C", "2i", 0.2517, 0.2755, 0.5362], ["C", "2i", 0.2527, 0.0841, 0.5888], ["C", "2i", 0.318, 0.1615, 0.1347], ["H", "2i", 0.0288, 0.9363, 0.7027], ["H", "2i", 0.0619, 0.3379, 0.4999], ["H", "2i", 0.1567, 0.5451, 0.3311], ["H", "2i", 0.1716, 0.8628, 0.3627], ["H", "2i", 0.1734, 0.0687, 0.0055], ["H", "2i", 0.2501, 0.682, 0.9973], ["H", "2i", 0.2368, -0.0008, 0.5271], ["H", "2i", 0.4125, 0.2711, 0.4739], ["H", "2i", 0.4425, 0.0215, 0.6242], ["H", "2i", 0.4998, 0.0523, 0.1404], ["S", "2i", 0.0274, 0.1959, 0.7857], ["S", "2i", 0.3077, 0.4302, 0.6246], ["F", "2i", 0.3793, 0.4308, 0.8702], ["F", "2i", 0.4422, 0.2861, 0.275]], "relaxed_in": "r²SCAN+rVV10", "before_relaxation": {"source": "a measured one from the Crystallography Open Database", "space_group": "P-1", "cell": {"a": 5.294, "b": 7.718, "c": 13.274, "alpha": 83.57, "beta": 84.65, "gamma": 74.94}, "sites": [["C", "2i", 0.011, 0.4406, 0.2056], ["C", "2i", 0.0278, 0.4215, 0.7191], ["C", "2i", 0.0404, 0.0833, 0.674], ["C", "2i", 0.1095, 0.1817, 0.0645], ["C", "2i", 0.1155, 0.6827, 0.9375], ["C", "2i", 0.1605, 0.5578, 0.8672], ["C", "2i", 0.2343, 0.2978, 0.2041], ["C", "2i", 0.2498, 0.2792, 0.5426], ["C", "2i", 0.2573, 0.0911, 0.5918], ["C", "2i", 0.287, 0.1693, 0.136], ["H", "2i", 0.058, 0.96, 0.699], ["H", "2i", 0.093, 0.325, 0.514], ["H", "2i", 0.117, 0.554, 0.321], ["H", "2i", 0.122, 0.868, 0.352], ["H", "2i", 0.158, 0.088, 0.018], ["H", "2i", 0.232, 0.665, 0.984], ["H", "2i", 0.236, 0.016, 0.543], ["H", "2i", 0.384, 0.274, 0.493], ["H", "2i", 0.42, 0.038, 0.625], ["H", "2i", 0.439, 0.079, 0.145], ["S", "2i", 0.0526, 0.1983, 0.7836], ["S", "2i", 0.3022, 0.4327, 0.6273], ["F", "2i", 0.3846, 0.4234, 0.8696], ["F", "2i", 0.4081, 0.2846, 0.2746]]}}, "notes_on_the_results": {"notes": ["DFT reaches this structure both by itself and after a learned potential has taken the relaxation's first steps. No distortion of lower symmetry was looked for, except any that an order of spins or orbitals brings, so the crystal may be unstable against one.", "Its volume ends 8% smaller than in the measured structure from which it began. The calculation leaves out thermal and zero-point expansion.", "The strongest bonds, judged by their lengths, form separate C₁₀H₁₀S₂F₂ groups, and the shortest contact between those is H–H at 2.32 Å. Between atoms other than H it is F–F at 2.93 Å.", "No moments survive from a start with parallel spins.", "The band gap is direct, at the zone-boundary point k = (0.5, 0.5, 0.5). The valence bands are as high at the zone-boundary point k = (0.5, 0, 0.5), to within 0.01 eV. Here k is in the reciprocal axes of the conventional cell."]}, "run_times": {"relaxation_and_ground_state": ["The learned potential PET-MAD, first guess at the structure, which DFT may not use (48 atoms): 42 s on 4 vCPUs (AMD EPYC).", "r²SCAN+rVV10 single point, 2 runs (48 atoms, 24 k-points, spin-polarised): 14 to 17 s each on 16 vCPUs (AMD EPYC).", "r²SCAN+rVV10 relaxation, 5 runs (48 atoms): from 10 s (24 k-points, 2 steps) to 29 s (24 k-points, 14 steps) on 16 vCPUs (AMD EPYC), summing to 87 s.", "r²SCAN+rVV10 single point with band energies, 3 runs (48 atoms, 24 k-points): from 11 s (bands at 30 k-points) to 25 s (bands at 107 k-points) on 16 vCPUs (AMD EPYC), summing to 53 s.", "Together these used 48 vCPU-minutes."]}}